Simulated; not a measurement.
{"formula": "MgCuGa2", "space_group": "R3m", "property": "Bader charges", "method": {"name": "r²SCAN, with Bader's analysis of the density", "program": "our DFT code", "known_error": "In our tests on over 100 crystals, our DFT code's and VASP's mean charges of an element differed by 0.01 e in the median, and by about 0.3 e at most, in perchlorates, where our DFT code's match a calculation with all the electrons."}, "notes": ["Sites are numbered by element in the order of the structure's list, and are given only where an element's atoms differ by 0.05 e or more.", "A Bader charge is not an oxidation state: in a salt it's usually smaller, and in an alloy it also counts how the atoms share the space.", "Our own script averages the atoms' charges, and gives any maximum of the density on a bond between two like atoms of a non-metal or metalloid to those atoms.", "Electrons between the atoms, as in an electride, count as an atom's unless the density has a maximum there."], "values": {"mean_charges_e": {"Mg": 1.57, "Cu": -0.73, "Ga": -0.42}, "charges_of_unlike_sites_e": {"Ga1": -0.49, "Ga2": -0.35}, "mean_basin_volumes_Å3": {"Mg": 6.7, "Cu": 18.3, "Ga": 21.5}}, "structure": {"cell": {"a": 4.132, "c": 13.784}, "sites": [["Mg", "3a", 0, 0, 0], ["Cu", "3a", 0, 0, 0.1912], ["Ga", "3a", 0, 0, 0.5629], ["Ga", "3a", 0, 0, 0.787]], "relaxed_in": "r²SCAN", "starting_structure": "a calculated one from the Alexandria database"}, "ground_state": {"method": "r²SCAN", "program": "our DFT code", "energy_above_hull_meV_per_atom": 64, "magnetic_order": "none"}, "notes_on_the_results": {"notes": ["The remaining notes are on the crystal's structure and ground state.", "The crystal lies 64 meV per atom above another structure of this formula, one built by analogy with a form of MgCuAl₂, in space group Cmcm."]}, "run_times": {"this_property": ["Our DFT code, r²SCAN single point with Bader charges (4 atoms, 3,584 k-points): 42 s on 4 vCPUs (Intel Xeon)."]}}